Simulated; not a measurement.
{"formula": "C18H22N2O6", "space_group": "C2", "property": "refractive index and optical absorption", "method": {"name": "r²SCAN+rVV10 by independent particles, moved to HSE06's gap, without excitons, local fields, phonons or spin–orbit coupling", "program": "dft", "known_error": "In our tests on three crystals of molecules or rare-gas atoms the refractive index was 6 to 9% too high, partly because their relaxed cells are denser than the measured ones."}, "notes": ["Local fields, which are strong in a molecule or a molecular ion, would lower the index most along its bonds, and can halve the birefringence, though they hardly changed a carbonate's.", "The onsets rest on HSE06's gap, which is too narrow in such crystals, and leave out excitons, which lower a real edge and so take back much of that error, or reverse it. In our two tests, that gap lay 0.3 and 0.4 eV above the measured edge of absorption.", "Coordinates of k are in the reciprocal axes of the conventional cell."], "caution": "Some of these results are doubtful; see the notes after them.", "structure": {"cell": {"a": 11.305, "b": 6.998, "c": 11.735, "beta": 111.35}, "sites": [["C", "4c", 0.018, 0, 0.3329], ["C", "4c", 0.0455, 0.4958, 0.632], ["C", "4c", 0.0387, 0.9148, 0.2218], ["C", "4c", 0.0867, 0.4889, 0.4374], ["C", "4c", 0.1358, 0.4854, 0.5637], ["C", "4c", 0.1473, 0.9821, 0.4358], ["C", "4c", 0.1573, 0.327, 0.0035], ["C", "4c", 0.1758, 0.9704, 0.2407], ["C", "4c", 0.1856, 0.1654, 0.1873], ["H", "4c", 0.0081, 0.1504, 0.6832], ["H", "4c", 0.0279, 0.9676, 0.8653], ["H", "4c", 0.0311, 0.7593, 0.2219], ["H", "4c", 0.0568, 0.9259, 0.6467], ["H", "4c", 0.1049, 0.3018, 0.907], ["H", "4c", 0.1152, 0.4445, 0.0365], ["H", "4c", 0.1471, 0.4821, 0.3841], ["H", "4c", 0.156, 0.8522, 0.4903], ["H", "4c", 0.1694, 0.1041, 0.4984], ["H", "4c", 0.2199, 0.8668, 0.1995], ["H", "4c", 0.2439, 0.8606, 0.9806], ["O", "4c", 0.0872, 0.5077, 0.7454], ["O", "4c", 0.1508, 0.1524, 0.066], ["O", "4c", 0.216, 0.3123, 0.2448], ["N", "4c", 0.239, 0.9742, 0.3735]], "relaxed_in": "r²SCAN+rVV10", "starting_structure": "a measured one from the Crystallography Open Database"}, "values": {"refractive_index_at_long_wavelengths": 1.74, "electronic_permittivity": 3.04, "refractive_index_at_589_nm": 1.87, "refractive_index_at_589_nm_by_polarisation": {"along b": 1.57, "at 31° from a": 1.67, "at 52° from c": 2.29}, "birefringence_at_long_wavelengths": 0.447, "birefringence_at_589_nm": 0.716, "abbe_number": null, "onset_of_direct_absorption_at_1_per_μm_eV": 2.53, "onset_above_band_gap_eV": 0.12, "onset_of_direct_absorption_at_10_per_μm_eV": 2.92, "direct_absorption_at_589_nm_per_μm": 0, "efficiency_of_an_ideal_solar_cell_0.5_μm_thick_by_direct_absorption_percent": 8.1}, "ground_state": {"method": "r²SCAN+rVV10", "program": "dft", "energy_above_hull_meV_per_atom": 208, "magnetic_order": "none"}, "notes_on_the_results": {"notes": ["Every transition is moved up by 0.69 eV, which makes the least direct gap 2.52 eV, as in HSE06. The band gap in HSE06 is 2.41 eV, and without phonons nothing is absorbed between the two.", "The transition across r²SCAN+rVV10's least direct gap, at the zone-boundary point k = (1, 0, −0.5), is forbidden or nearly so: its Kane energy 2|p|²/m is under 0.01 eV. The first transition at that point whose mean Kane energy is 1 eV or more lies 0.77 eV higher.", "Some polarisation reaches 1 per μm at 2.52 eV, but from 3.68 to 4.01 eV none does, and only at 4.03 eV do they all. The first polarisation lies at 39° from a and the last at 39° from a, 1° apart. In between, the strongest absorption falls back to 0.00 per μm, at 3.68 eV.", "Up to 10 eV, the mean ε₂, smoothed by 0.1 eV, has 6 peaks, of which the lowest in energy and the most prominent are 5.3 at 3.1 eV, 1.3 at 5.3 eV, 2.2 at 5.9 eV and 1.4 at 8.7 eV.", "The mean index rises by 0.2845 from 656 to 486 nm, for an Abbe number of 3.1, which doesn't count, since the crystal absorbs at or near those wavelengths.", "Sunlight (AM1.5G) offers 7.4 mA/cm² above the band gap of 2.41 eV, of which a film 500 nm thick on a mirror, with no reflection at its front, absorbs 4.2 by direct transitions. With only the radiative loss of a perfect absorber with that gap, a film's efficiency would be 8.1%.", "A weaker band lies below the main absorption, and the onset at 1 per μm may be either's.", "The remaining notes are on the crystal's structure and ground state.", "In our tests on crystals of molecules, so narrow a gap in r²SCAN+rVV10 was typically 25 to 40% narrower than HSE06's, which may itself be too narrow."]}, "run_times": {"this_property": ["HSE06 single point with band energies (48 atoms, 24 k-points, bands at 2 k-points): 49 s on 16 vCPUs (Intel Xeon).", "r²SCAN+rVV10 single point with independent-particle optics (48 atoms, 48 k-points, 180 bands, k·p interpolation between the k-points): 55 s on 16 vCPUs (Intel Xeon).", "r²SCAN+rVV10 single point with independent-particle optics (48 atoms, 48 k-points, 1 k-point for the optics, 61 empty bands): 34 s on 16 vCPUs (Intel Xeon).", "Together these used 37 vCPU-minutes."]}}